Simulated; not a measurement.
{"formula": "MgGaF5", "space_group": "Immm", "property": "band gap", "method": {"name": "HSE06, without phonons or spin–orbit coupling, but for the values that name the coupling", "program": "dft"}, "values": {"band_gap_eV": 8.07, "gap_type": "direct", "valence_top_at": "Γ", "conduction_bottom_at": "Γ", "least_direct_gap_eV": 8.07, "band_gap_with_spin_orbit_eV": 8.07}, "structure": {"cell": {"a": 3.668, "b": 6.238, "c": 7.507}, "sites": [["Mg", "2a", 0, 0, 0], ["Ga", "2c", 0.5, 0.5, 0], ["F", "2d", 0.5, 0, 0.5], ["F", "4h", 0, 0.3044, 0.5], ["F", "4i", 0, 0, 0.251]], "relaxed_in": "r²SCAN", "starting_structure": "a calculated one from the Alexandria database"}, "ground_state": {"method": "r²SCAN", "program": "dft", "energy_above_hull_meV_per_atom": 73, "band_gap_eV": 6.59, "magnetic_order": "none"}, "notes_on_the_results": {"notes": ["Spin–orbit coupling doesn't change the gap in r²SCAN on this structure, and so is taken not to change HSE06's.", "The remaining notes are on the crystal's structure and ground state.", "Another structure of this formula, one built by analogy with a form of BaGaF₅, in space group P2_12_12_1, lies 36 meV per atom below the crystal."], "on_the_method": {"known_error": "In our tests on 19 halides to which it gave over 6 eV, HSE06 was 2 eV narrower than the measured gap on average."}}, "run_times": {"this_property": ["HSE06 single point with band energies (7 atoms, 75 k-points, bands at 4 k-points): 8 s on 16 vCPUs (AMD EPYC).", "r²SCAN+SOC single point with band energies (7 atoms, 96 k-points, with a search for the band edges over many further k-points): 6 s on 16 vCPUs (AMD EPYC).", "Together these used 3.7 vCPU-minutes.", "Of these, the runs added for a study of the band edges with spin–orbit coupling (methods run: r²SCAN+SOC) used 96 vCPU-seconds.", "A calculation may also rest on runs that weren't added for it."]}}